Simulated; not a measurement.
{"formula": "HgSe", "space_group": "P3_221", "property": "surface energy and band edges", "of": {"face": "(1 0 -1 0)", "termination": "Se, with Hg at 0.78 Å beneath it as cut"}, "method": {"name": "r²SCAN+rVV10 on a slab, with HSE06 for the band edges that are marked so", "program": "dft", "known_error": "In our tests on ten faces, ionisation energies were on average 0.4 eV off in HSE06 and 0.8 in r²SCAN, and up to 1.1 and 1.7 too low (MgO), and seven faces' affinities 0.3 and 0.4 eV off on average, and up to 0.9 and 1.2; the surface energy is untested."}, "notes": ["Layers, chains or molecules can stay where the learned potential left them, with forces under the limit, so the outer atoms' moves are unsure.", "The cut isn't flat, but goes round some atoms.", "The cut breaks only long contacts, 19.0 Hg–Se (3.12 to 3.39 Å) per nm², for the two new faces together.", "The slab is bare and stoichiometric. A learned potential (PET-OMat) chose its cut and starting positions, from which r²SCAN+rVV10 relaxed it, with its middle held. A reconstruction may have been missed.", "The values leave out spin–orbit coupling.", "The remaining notes are on the crystal's structure and ground state.", "Without spin–orbit coupling, a narrow gap in r²SCAN+rVV10 of a compound of Sb, Te, Hg or Tl can be too wide as well as too narrow."], "structure": {"cell": {"a": 4.298, "c": 9.795}, "sites": [["Hg", "3a", 0.304, 0, "2/3"], ["Se", "3b", 0.4857, 0, "1/6"]], "relaxed_in": "r²SCAN+rVV10", "starting_structure": "a calculated one from the Materials Project", "slab": {"atoms": 36, "thickness_A": 22.3, "surface_cell": {"a": 4.3, "b": 9.79, "gamma": 90.0}}}, "values": {"surface_energy_J_per_m2": 0.32, "ionisation_energy_eV": 5.65, "electron_affinity_eV": 4.61, "ionisation_energy_hse06_eV": 5.9, "electron_affinity_hse06_eV": 4.48, "gap_at_face_eV": 1.03, "tensile_surface_stress_averaged_over_directions_N_per_m": 0.2, "outer_atoms_move_out_from_slab_middle_A": {"Se": 0.1}}, "measured": ["Measured on HgSe (F-43m): ionisation energy 5.8 eV (photoelectric threshold)."], "ground_state": {"method": "r²SCAN+rVV10", "program": "dft", "energy_above_hull_meV_per_atom": 0, "magnetic_order": "none"}, "run_times": {"this_property": ["The learned potential PET-OMat, first guess at the structure, which DFT may not use (6 atoms): 11 s on 4 vCPUs (Intel Xeon).", "The learned potential PET-OMat, screening and relaxations of candidate slabs, 3 runs (at most 128 atoms): from 62 s (1 face) to 3.8 min (13 faces) on 16 vCPUs (AMD EPYC), summing to 6.0 min.", "r²SCAN+rVV10 relaxation in a fixed cell, 6 runs (cell with vacuum): from 2.4 min (24 atoms, 8 k-points, 6 steps) to 10 min (48 atoms, 6 k-points, 5 steps) on 16 vCPUs, summing to 40 min.", "r²SCAN+rVV10 single point, 7 runs (cell with vacuum): from 39 s (24 atoms, 15 k-points) to 5.5 min (48 atoms, 9 k-points) on 16 vCPUs, summing to 14 min.", "r²SCAN+rVV10 single point, 6 runs: from 15 s (6 atoms, 108 k-points) to 6.5 min (30 atoms, 4 k-points, cell with vacuum) on 4 vCPUs (Intel Xeon), summing to 14 min.", "r²SCAN+rVV10 single point with band energies, 3 runs (cell with vacuum): from 2.2 min (36 atoms, 15 k-points, bands at 21 k-points) to 5.3 min (48 atoms, 9 k-points, bands at 17 k-points) on 16 vCPUs (AMD EPYC), summing to 13 min.", "r²SCAN+rVV10 single point with band energies, 2 runs (6 atoms, bands at 1 k-point): 10 s (75 k-points) and 11 s (144 k-points) on 4 vCPUs (Intel Xeon).", "HSE06 single point with band energies (6 atoms, 144 k-points, bands at 2 k-points): 82 s on 16 vCPUs (AMD EPYC).", "HSE06 single point, 3 runs (cell with vacuum): from 4.0 min (30 atoms, 3 k-points) to 27 min (30 atoms, 4 k-points) on 16 vCPUs, summing to 38 min.", "Together these used 31 vCPU-hours.", "These runs were for 3 cuts of its faces together."]}}